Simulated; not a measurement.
{"formula": "MgNb3S6", "space_group": "P6_322", "property": "electron–phonon coupling and superconductivity", "method": {"name": "Harmonic phonons and their coupling to the electrons by linear response in r²SCAN, without spin–orbit coupling, and then the isotropic Eliashberg equations, with an assumed μ* of 0.13, the conventional value (arXiv:cond-mat/9604124), which we take at the phonons' root mean square energy", "program": "dft", "known_error": "In our tests on 39 superconductors it gave 0.3 to 5.5 times the measured transition temperature, and typically 1.3 times, on 20 its λ was typically 1.5 times the value inferred from experiment, and a few metals that hardly superconduct, or don't, got transitions of up to 12 K."}, "notes": ["The mesh of phonons stands for a supercell 12 Å wide. The electrons' smearing of 0.4 eV, with which the phonons were calculated, can hide a weak charge-density wave. For the sums over the Fermi surface, the phonons and their coupling were interpolated onto a much denser mesh.", "Our own script gets the gap at 0 K, which is Δ and not 2Δ, from the isotropic transition by Mitrović's fit, the coherence length from that gap, and the penetration depth from λ and the plasma energy, as means over directions for a crystal without defects."], "caution": "Some of these results are doubtful; see the notes after them.", "values": {"electron_phonon_coupling_lambda": 0.44, "lambda_by_the_element_that_moves": {"Mg": 0.05, "Nb": 0.23, "S": 0.17}, "three_lowest_branches_share_of_lambda_percent": 2, "most_strongly_coupled_share_of_the_zone_that_gives_half_of_lambda_percent": 30, "superconducting_temperature_K": 0.86, "superconducting_temperature_at_other_mu_star_K": {"0.10": 1.7, "0.16": 0.36}, "superconducting_temperature_anisotropic_K": 1.0, "superconducting_temperature_by_mcmillans_formula_K": 0.97, "superconducting_temperature_by_allen_and_dynes_formula_K": 0.99, "superconducting_gap_meV": 0.13, "gap_spread_percent": 51, "london_penetration_depth_nm": 98, "coherence_length_nm": 390, "sommerfeld_coefficient_with_phonon_enhancement_mJ_per_K2_per_mol_of_formula_units": 11, "states_of_both_spins_at_fermi_level_per_eV_per_atom": 0.34, "plasma_energy_eV": 2.4, "root_mean_square_fermi_speed_1e6_m_per_s": 0.36, "coupling_weighted_logarithmic_mean_phonon_energy_meV": 22, "coupling_weighted_root_mean_square_phonon_energy_meV": 26, "lambda_times_mean_square_phonon_energy_meV2": 300, "phonon_energy_below_which_half_of_lambda_lies_meV": 19, "highest_phonon_energy_meV": 52}, "structure": {"cell": {"a": 5.822, "c": 12.894}, "sites": [["Mg", "2c", "1/3", "2/3", 0.25], ["Nb", "2a", 0, 0, 0], ["Nb", "4f", "1/3", "2/3", 0.502], ["S", "12i", -0.0001, 0.3322, 0.3793]], "relaxed_in": "r²SCAN", "starting_structure": "a guess, made by putting other elements into another crystal's structure, and relaxing or resizing it with learned potentials"}, "ground_state": {"method": "r²SCAN", "program": "dft", "energy_above_hull_meV_per_atom": 0, "magnetic_order": "none"}, "notes_on_the_results": {"notes": ["The anisotropic transition temperature is from equations that let the gap vary over the Fermi surface, and follow the density of states away from the Fermi level. At a quarter of that temperature, the middle 90% of the states at the Fermi level have gaps of 0.10 to 0.18 meV, a spread of 51% of their mean.", "With an eighth of the points on the mesh for the Fermi surface, λ comes out 3% lower, and the transition 0.1 K lower. The full mesh's density of states is within 3% of the converged one. The phonons' own mesh wasn't refined. At q = (0, 0, 0.5) and q = (0.5, 0, 0.5) in the reciprocal axes of the cell that is given, where a distortion would double the primitive cell, the phonons are merely interpolated, so an instability there could be missed."]}, "run_times": {"this_property": ["r²SCAN single point (20 atoms, 32 k-points): 13 s on 4 vCPUs (Intel Xeon).", "r²SCAN single point (20 atoms, 324 k-points): 16 s on 16 vCPUs (Intel Xeon).", "r²SCAN relaxation (20 atoms, 147 k-points, 4 steps): 15 s on 16 vCPUs (Intel Xeon).", "r²SCAN DFPT electron–phonon coupling with its ground state, Boltzmann resistivity and Eliashberg equations (20 atoms, 108 k-points, 4-point q-mesh, 2,048-point fine k- and q-mesh): 27 min on 60 vCPUs (Intel Xeon).", "Together these used 28 vCPU-hours."]}}